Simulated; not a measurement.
{"formula": "Li4CoH6", "space_group": "P4/mnc", "property": "magnetic ground state among collinear orders", "method": {"name": "r²SCAN", "program": "dft", "known_error": "On metals of V to Ni other than oxides and halides in our tests, it told rightly whether a magnet has a net moment or is an antiferromagnet in 82 of 96, made strong magnets' net moments 14% too large on average, and gave moments to 13 of 22 that have no magnetic order. Its competing phases and elements may have used any of our builds. Put on one zero, their energies agreed within 0.13 meV per atom in nine of ten, but about one magnetic run in fifty ended in another state."}, "notes": ["The moments are spins alone, and a site's is that within a sphere whose radius is about 0.4 of its atom's shortest bond.", "Plain r²SCAN's moments in the antiferromagnetic metals that we tested were about right where the measured ones are large, but 1 to 2 μB too high where those are about 2 μB or less. Plain r²SCAN also gives moments, small or large, to many metals that have no magnetic order.", "r²SCAN puts the magnetic metals Cr, Fe and Co too low in energy beside many of their compounds, so this crystal's energy above the hull may be too high."], "caution": "Some of these results are doubtful; see the notes after them.", "structure": {"cell": {"a": 5.639, "c": 5.733}, "sites": [["Li", "8g", 0.2, 0.7, 0.25], ["Co", "2a", 0, 0, 0], ["H", "4e", 0, 0, 0.2771], ["H", "8h", 0.0566, 0.2791, 0]], "relaxed_in": "r²SCAN", "starting_structure": "a calculated one from the Alexandria database"}, "values": {"magnetic_order": "antiferromagnetic", "kind_of_order_is_decided_in_this_method": false, "net_moment_μB_per_formula_unit": 0.0, "site_moments_μB": {"Co": [0.56, -0.56]}, "list_of_orders": [{"order": "the ground state's order (spins opposed in all of the Co–Co pairs at 4.90 Å, none at 5.62 Å and none at 5.74 Å)", "energy_meV_per_magnetic_atom": -6.7}, {"order": "parallel spins", "energy_meV_per_magnetic_atom": 0}, {"order": "spins opposed in half of the Co–Co pairs at 4.90 Å, half at 5.62 Å and none at 5.74 Å", "energy_meV_per_magnetic_atom": 19.2}, {"order": "spins opposed in half of the Co–Co pairs at 4.90 Å, none at 5.62 Å and all at 5.74 Å", "energy_meV_per_magnetic_atom": 23}]}, "ground_state": {"method": "r²SCAN", "program": "dft", "energy_above_hull_meV_per_atom": 36}, "notes_on_the_results": {"notes": ["By their coarse meshes of k-points, the list's energies can be several meV off.", "The magnetic order is undecided, since the lowest states are too close to rank with confidence. One of them has a net moment of 1.0 μB per formula unit, and the values are for another. Spins are opposed in all of the Co–Co pairs at 4.91 Å and in none at 5.64 Å. The spins form alternating (001) layers, 2.9 Å apart.", "This is the lowest state found from eight collinear starts. The list's distances and energies, per Co, are from rougher runs with fewer k-points, on the structure relaxed from parallel spins. With the two compared states relaxed and with the full k-points, this state lies 1.8 meV per Co below parallel spins. The list leaves out further states, from +41 up.", "The ground state's Fermi level lies about 1.0 eV above a gap of about 1.6 eV, with 2 electrons between them for every 22 atoms."]}}